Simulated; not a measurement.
{"material": "amorphous SiO₂/largely crystalline HfO₂ with an oxide layer of 75% Y and 25% Ta", "family": "dipole layers between amorphous silica and largely crystalline hafnia", "design": {"dopant": "Y", "codopant": "Ta", "share": 25}, "added_cations_1e14_per_cm2": {"Ta": 1.81, "Y": 5.44}, "method": "Learned potentials made this structure. NEP89 quenched the two films, and PET-MAD relaxed them, and then, with every mass set to 25 u, melted the middle of the stack at 5000 K, held it at 3200 K for 4.5 ps, cooled it to 1400 K in 9 ps and then to 100 K, and relaxed it. r²SCAN at 500 eV (PAW, Γ point, dipole correction) then relaxed it for up to 12 steps, towards 0.12 eV/Å. Atoms tagged 0 stayed where the potentials put them, and those tagged 2 moved as one body. The undoped stacks' and crystalline oxides' values were calculated beforehand in the DFT code, with the same PAW files. A threshold shift is the vacuum step of a blank, which is the same stack with a layer of HfO₂, less this stack's.", "check_against_measurements": "This method missed its check: for six elements, differences between mean shifts were 0.32 V off, where 0.25 was allowed and predicting no change gives 0.44. That supports a large change's direction, and not its size. The other quantities are unchecked. Measured with Y alone, in other stacks: −0.14 V for 0.1 nm of its oxide, and −0.22 V for 0.7 nm (Zheng et al., IEEE Transactions on Electron Devices, 2022).", "limits": "There is no silicon channel, gate metal or fixed charge, and the layer was put at the interface by hand. The potentials have no explicit long-range electrostatics. PET-MAD's energies favour large dipoles more than r²SCAN's do, so it probably exaggerates differences between layers. The slab's free faces can set its gap. The melt's height is fixed by an assumed volume for each oxide, which the added thickness mostly repeats.", "note": "This is one small glass. Its step scatters from glass to glass by 0.6 to 1.2 V, depending on the layer, so only the mean of many is a prediction. A state's shares are as the DFT code divides it among the atoms, and another division would give other shares.", "zero_of_the_shifts": "The blank only adds HfO₂ to HfO₂, which should shift nothing, yet its vacuum step lies 0.26 ± 0.05 V from that of the stack with no layer, for an unknown cause. So the zero of these shifts is unsure by about that much, and those from the blank were mostly more negative than the measured ones. This layer's mean shift is negative from the blank and positive from the stack with no layer, so the calculation doesn't show which way it moves a threshold.", "threshold_shift_of_all_cells_V": {"mean": -0.205, "standard_error": 0.072, "cells": 128, "mean_from_the_stack_with_no_layer": 0.06}, "r2SCAN": {"vacuum_step_hafnia_less_silica_eV": -0.935, "slab_gap_eV": 4.262, "highest_filled_state_shares": {"O": 0.93, "Si": 0.01, "Hf": 0.04, "Y": 0.02, "Ta": 0.0}, "lowest_empty_state_shares": {"O": 0.39, "Si": 0.0, "Hf": 0.52, "Y": 0.05, "Ta": 0.05}, "threshold_shift_V": 0.187, "largest_force_left_eV_per_angstrom": 0.071, "dopants": {"Ta": {"effective_coordination_number": 4.55, "oxygen_bond_angstrom": 1.922, "share_of_its_oxygens_on_Si": 0.0, "share_of_its_oxygens_on_Hf": 0.78}, "Y": {"effective_coordination_number": 5.61, "oxygen_bond_angstrom": 2.284, "share_of_its_oxygens_on_Si": 0.34, "share_of_its_oxygens_on_Hf": 0.62}}, "Si_O_Si_bridges": 44, "oxygens_on_one_Si": 8, "O_O_bonds": 0}, "structure_from_the_learned_potentials": {"cell_angstrom": [10.5, 10.5, 29.0], "elements": "O Si Si O Si Si O O O O O O O O Si Si O Si O O Si O Si O O O O O O O O O Si Si Si Si O Si O O O O O O O O O Si Si Si O O Si O Si Si Si O O Si O Si O O O O O O O O Si O O O O Hf O Hf Hf O O Hf O O Hf O O O O O O O O O Hf O O O O Hf Hf O Hf Hf Hf O O Hf O Hf O O Hf Hf Hf O Hf O Hf Hf O Hf O O O O O O O O O O O O Hf O O Hf O O Hf Hf O O O Y O O O O Y O O Y O O O O Ta Y O Y Ta O Y O", "tags": "0011110101001001111010101000011110000011100111111000010001011110000010012121122121112112222211121212122112222122222112121111111221211112222112121111111111111111111111", "positions_angstrom": [[3.792, 8.636, 7.638], [7.759, 6.128, 5.905], [9.912, 1.294, 9.515], [7.709, 9.377, 11.907], [0.091, 8.683, 8.958], [1.508, 7.658, 11.615], [2.529, 9.743, 5.709], [3.879, 5.036, 9.792], [0.84, 8.974, 7.512], [9.532, 7.465, 8.804], [9.82, 1.981, 8.04], [0.315, 0.647, 6.02], [1.056, 8.14, 10.135], [5.934, 2.507, 5.614], [5.158, 8.145, 8.379], [6.505, 10.288, 11.514], [7.711, 3.682, 11.93], [3.233, 0.938, 9.028], [7.743, 5.665, 14.968], [5.305, 6.587, 7.997], [1.904, 1.184, 14.245], [7.894, 6.068, 7.516], [3.304, 5.055, 11.312], [7.062, 10.428, 5.569], [6.276, 2.662, 9.964], [6.581, 5.103, 5.457], [7.075, 1.338, 7.767], [5.059, 8.904, 5.331], [7.426, 7.683, 5.496], [4.931, 8.2, 9.986], [2.877, 8.5, 11.878], [5.006, 9.877, 11.994], [8.733, 4.935, 11.53], [0.003, 4.905, 6.044], [1.467, 10.311, 6.794], [2.9, 5.617, 5.838], [6.392, 8.9, 7.636], [5.436, 4.038, 5.922], [2.361, 3.731, 11.8], [4.55, 5.242, 12.292], [8.612, 1.651, 10.408], [0.161, 3.307, 5.89], [8.515, 2.015, 5.718], [7.734, 6.062, 12.154], [0.346, 7.822, 12.736], [0.583, 1.994, 10.402], [3.085, 2.056, 10.172], [7.367, 2.362, 11.125], [6.078, 1.378, 8.99], [7.073, 1.446, 6.148], [10.377, 5.223, 7.643], [4.625, 1.343, 8.346], [3.629, 8.592, 6.002], [8.858, 5.1, 9.89], [6.535, 8.962, 5.998], [9.963, 1.967, 6.42], [4.356, 5.309, 8.262], [1.849, 1.285, 12.582], [9.2, 5.596, 5.323], [1.924, 2.23, 11.271], [3.232, 10.086, 9.884], [3.993, 9.149, 10.949], [10.022, 10.169, 9.396], [1.372, 5.433, 5.37], [4.016, 4.548, 5.251], [2.956, 5.472, 7.463], [5.168, 4.098, 7.537], [2.117, 0.875, 7.867], [0.958, 2.455, 14.758], [3.246, 7.139, 5.43], [9.157, 5.873, 8.496], [6.358, 0.08, 9.921], [4.412, 7.534, 23.749], [7.73, 1.018, 15.441], [0.915, 10.348, 23.704], [6.234, 0.391, 19.751], [1.142, 3.555, 20.08], [0.914, 3.728, 22.214], [4.415, 8.98, 22.227], [3.318, 4.554, 17.658], [6.167, 5.143, 21.733], [2.701, 5.026, 19.502], [10.081, 3.553, 17.685], [4.471, 1.352, 19.412], [4.414, 3.727, 22.216], [8.745, 6.149, 17.56], [9.293, 10.216, 17.51], [6.166, 10.393, 21.743], [0.914, 5.094, 23.689], [7.912, 10.348, 23.704], [7.916, 5.095, 23.689], [2.665, 5.142, 21.733], [8.152, 1.34, 19.573], [0.817, 7.728, 17.11], [2.458, 1.245, 19.538], [7.912, 2.29, 23.745], [6.082, 7.453, 13.723], [7.912, 7.535, 23.748], [6.551, 7.833, 16.71], [6.163, 6.39, 23.319], [6.148, 5.445, 13.492], [4.412, 2.288, 23.747], [0.914, 8.982, 22.23], [9.458, 10.097, 19.518], [7.656, 9.786, 16.267], [2.665, 2.613, 21.932], [9.664, 7.867, 21.938], [7.914, 8.981, 22.228], [9.663, 10.394, 21.748], [6.22, 4.697, 19.523], [6.163, 7.867, 21.936], [2.664, 10.394, 21.745], [9.663, 6.388, 23.319], [9.662, 1.146, 23.328], [2.664, 6.39, 23.319], [0.598, 8.887, 20.004], [9.685, 2.925, 19.539], [0.914, 2.29, 23.744], [1.923, 8.082, 18.697], [6.164, 1.142, 23.326], [2.935, 7.941, 14.57], [4.74, 8.007, 15.182], [4.432, 4.026, 20.109], [8.884, 8.709, 15.098], [6.316, 4.412, 17.475], [4.909, 2.271, 16.458], [6.116, 10.036, 17.951], [9.663, 2.615, 21.934], [4.418, 10.346, 23.701], [5.744, 3.718, 14.462], [4.415, 5.094, 23.69], [7.957, 3.909, 20.073], [6.366, 6.533, 18.986], [5.153, 5.925, 15.647], [5.229, 8.111, 18.577], [9.665, 5.142, 21.732], [6.162, 2.614, 21.933], [7.913, 3.729, 22.215], [2.665, 7.868, 21.937], [4.827, 9.224, 20.121], [0.09, 5.68, 17.234], [2.664, 1.145, 23.327], [7.759, 9.249, 20.095], [0.914, 7.534, 23.748], [2.203, 1.738, 17.627], [0.221, 1.461, 16.694], [1.064, 6.062, 18.97], [1.091, 10.498, 15.071], [0.27, 1.206, 19.358], [2.571, 9.995, 18.678], [0.866, 8.249, 14.967], [10.094, 4.732, 12.289], [2.094, 6.124, 11.593], [5.833, 1.527, 14.507], [5.563, 9.897, 15.327], [3.525, 6.911, 19.296], [3.048, 4.175, 14.894], [0.44, 5.833, 15.307], [7.105, 5.995, 16.656], [8.362, 7.884, 13.2], [3.437, 1.042, 14.694], [3.942, 0.359, 16.913], [4.384, 4.075, 16.097], [3.878, 8.43, 17.12], [1.136, 4.473, 13.801], [6.704, 1.309, 12.216]]}, "structure_after_r2SCAN": {"cell_angstrom": [10.5, 10.5, 29.0], "elements": "O Si Si O Si Si O O O O O O O O Si Si O Si O O Si O Si O O O O O O O O O Si Si Si Si O Si O O O O O O O O O Si Si Si O O Si O Si Si Si O O Si O Si O O O O O O O O Si O O O O Hf O Hf Hf O O Hf O O Hf O O O O O O O O O Hf O O O O Hf Hf O Hf Hf Hf O O Hf O Hf O O Hf Hf Hf O Hf O Hf Hf O Hf O O O O O O O O O O O O Hf O O Hf O O Hf Hf O O O Y O O O O Y O O Y O O O O Ta Y O Y Ta O Y O", "tags": "0011110101001001111010101000011110000011100111111000010001011110000010012121122121112112222211121212122112222122222112121111111221211112222112121111111111111111111111", "positions_angstrom": [[3.792, 8.636, 7.638], [7.759, 6.128, 5.905], [9.942, 1.315, 9.518], [7.834, 9.541, 11.872], [0.097, 8.695, 8.948], [1.574, 7.763, 11.564], [2.529, 9.743, 5.709], [3.878, 5.071, 9.781], [0.84, 8.974, 7.512], [9.535, 7.475, 8.812], [9.82, 1.981, 8.04], [0.315, 0.647, 6.02], [1.119, 8.149, 10.071], [5.934, 2.507, 5.614], [5.158, 8.145, 8.379], [6.572, 10.392, 11.526], [7.822, 3.761, 11.886], [3.231, 0.984, 9.021], [7.941, 6.286, 14.728], [5.305, 6.587, 7.997], [2.172, 1.605, 14.154], [7.894, 6.068, 7.516], [3.332, 5.166, 11.29], [7.062, 10.428, 5.569], [6.322, 2.748, 9.912], [6.581, 5.103, 5.457], [7.075, 1.338, 7.767], [5.059, 8.904, 5.331], [7.426, 7.683, 5.496], [4.974, 8.249, 9.979], [2.964, 8.53, 11.826], [5.075, 9.955, 11.989], [8.741, 5.078, 11.515], [0.003, 4.905, 6.044], [1.467, 10.311, 6.794], [2.9, 5.617, 5.838], [6.392, 8.9, 7.636], [5.436, 4.038, 5.922], [2.421, 3.836, 11.767], [4.578, 5.498, 12.219], [8.633, 1.68, 10.377], [0.161, 3.307, 5.89], [8.515, 2.015, 5.718], [7.724, 6.256, 11.994], [0.454, 8.031, 12.691], [0.594, 2.05, 10.403], [3.071, 2.174, 10.084], [7.428, 2.465, 11.065], [6.08, 1.426, 8.988], [7.073, 1.446, 6.148], [10.377, 5.223, 7.643], [4.625, 1.343, 8.346], [3.629, 8.592, 6.002], [8.888, 5.096, 9.875], [6.535, 8.962, 5.998], [9.963, 1.967, 6.42], [4.356, 5.309, 8.262], [1.966, 1.39, 12.524], [9.2, 5.596, 5.323], [1.957, 2.346, 11.224], [3.262, 10.166, 9.92], [4.077, 9.229, 10.942], [10.068, 10.188, 9.414], [1.372, 5.433, 5.37], [4.016, 4.548, 5.251], [2.956, 5.472, 7.463], [5.168, 4.098, 7.537], [2.117, 0.875, 7.867], [1.211, 2.894, 14.564], [3.246, 7.139, 5.43], [9.157, 5.873, 8.496], [6.366, 0.15, 9.93], [4.799, 8.193, 23.535], [8.056, 1.567, 15.249], [1.302, 11.007, 23.49], [6.594, 1.016, 19.528], [1.537, 4.133, 19.871], [1.301, 4.388, 22.0], [4.802, 9.639, 22.013], [3.617, 5.18, 17.501], [6.553, 5.802, 21.518], [3.062, 5.696, 19.337], [10.433, 4.191, 17.524], [4.836, 1.978, 19.207], [4.8, 4.387, 22.002], [9.027, 6.743, 17.298], [9.603, 10.78, 17.308], [6.553, 11.052, 21.528], [1.3, 5.753, 23.475], [8.299, 11.007, 23.489], [8.303, 5.754, 23.475], [3.051, 5.801, 21.519], [8.518, 1.96, 19.375], [1.112, 8.329, 16.96], [2.815, 1.957, 19.329], [8.298, 2.949, 23.531], [6.194, 7.926, 13.523], [8.298, 8.194, 23.534], [6.809, 8.398, 16.495], [6.55, 7.049, 23.105], [6.172, 5.943, 13.358], [4.799, 2.947, 23.533], [1.301, 9.641, 22.015], [9.829, 10.694, 19.309], [7.966, 10.344, 16.073], [3.052, 3.272, 21.718], [10.051, 8.526, 21.723], [8.301, 9.64, 22.014], [10.05, 11.053, 21.533], [6.587, 5.297, 19.328], [6.55, 8.526, 21.722], [3.05, 11.054, 21.531], [10.05, 7.048, 23.105], [10.049, 1.806, 23.114], [3.05, 7.049, 23.105], [0.969, 9.517, 19.797], [10.04, 3.526, 19.366], [1.301, 2.949, 23.53], [2.303, 8.731, 18.48], [6.55, 1.802, 23.112], [3.166, 8.558, 14.487], [4.985, 8.588, 15.025], [4.795, 4.664, 19.906], [9.142, 9.205, 14.892], [6.626, 4.965, 17.294], [5.199, 2.818, 16.327], [6.488, 10.615, 17.746], [10.05, 3.274, 21.72], [4.805, 11.005, 23.487], [5.984, 4.247, 14.372], [4.802, 5.753, 23.475], [8.339, 4.549, 19.861], [6.722, 7.115, 18.743], [5.366, 6.467, 15.513], [5.592, 8.718, 18.392], [10.052, 5.801, 21.518], [6.549, 3.274, 21.719], [8.3, 4.388, 22.001], [3.051, 8.527, 21.723], [5.207, 9.866, 19.91], [0.394, 6.288, 17.128], [3.051, 1.804, 23.113], [8.13, 9.867, 19.888], [1.301, 8.193, 23.534], [2.572, 2.419, 17.422], [0.541, 2.033, 16.596], [1.416, 6.709, 18.831], [1.456, 10.988, 15.138], [0.614, 1.82, 19.068], [2.871, 10.673, 18.49], [1.077, 8.775, 14.837], [10.087, 5.049, 12.328], [2.091, 6.199, 11.622], [6.145, 2.074, 14.389], [5.858, 10.452, 15.151], [3.899, 7.553, 19.126], [3.26, 4.676, 14.776], [0.726, 6.363, 15.205], [7.357, 6.56, 16.463], [8.592, 8.063, 13.16], [3.729, 1.603, 14.511], [4.195, 0.928, 16.723], [4.616, 4.599, 15.962], [4.171, 9.036, 16.994], [1.285, 4.934, 13.71], [6.74, 1.444, 12.166]]}, "run_times": ["melt and quench of 2 cells with the learned potential PET-MAD, 64 runs (166 atoms): 3,038 to 5,411 s each on 4 vCPUs (AMD EPYC).", "r²SCAN relaxation, 128 runs (166 atoms): 117 to 782 s each on 16 vCPUs (AMD EPYC, Intel Xeon).", "HSE06 single point, 4 runs (166 atoms): 373 to 841 s each on 16 vCPUs (AMD EPYC, Intel Xeon)."]}